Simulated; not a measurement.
{"formula": "CuMnGaSe3", "space_group": "Cm", "property": "relaxed structure and formation energy", "method": {"name": "r²SCAN", "program": "dft", "known_error": "On compounds other than oxides and halides in our tests, it missed measured formation enthalpies by 0.06 eV per atom and volumes by 1.6% on average. Its competing phases and elements may have used any of our builds. Put on one zero, their energies agreed within 0.13 meV per atom in nine of ten, but about one magnetic run in fifty ended in another state."}, "notes": ["A learned potential took the relaxation's first steps, and DFT finished it. No distortion of lower symmetry was looked for, except any that an order of spins or orbitals brings, so the crystal may be unstable against one.", "The hull is built from a list of measured and predicted phases of these elements, in the same method. Most of those were relaxed by a learned potential and then loosely by DFT, which in a few left the potential's cell as it was.", "In our tests the cohesive energies of 22 transition metals missed by 0.4 eV per atom on average, and a compound carries its elements' errors in proportion.", "A label such as Se1 counts that element's sites, in the structure's order.", "Our list of phases has no other structure of this formula, so none was compared.", "Its gap is called direct or indirect in the zone of the magnetic cell, which is twice as large as the crystal's primitive cell and folds its bands.", "r²SCAN can choose the wrong magnetic order, or give one to a crystal that really has none."], "caution": "Some of these results are doubtful; see the notes after them.", "values": {"formation_energy_eV_per_atom": -0.675, "energy_above_hull_meV_per_atom": 22, "cohesive_energy_eV_per_atom": 3.6, "band_gap_eV": 0.71, "gap_is_direct": false, "least_direct_gap_eV": 0.73, "density_g_per_cm3": 5.15, "volume_Å3_per_atom": 22.85, "magnetic_order": "antiferromagnetic", "kind_of_order_is_decided_in_this_method": true, "net_moment_μB_per_formula_unit": 0.0, "dimensions_of_bonding": 3, "is_polar": true, "nearest_neighbours_Å": {"Ga–Se": 2.38, "Cu–Se": 2.39, "Mn–Se": 2.51}, "neighbours": {"Cu": "4 Se (2 at 2.39 and 2 at 2.43 Å) [CuSe₄ tetrahedron]", "Mn": "4 Se (3 at 2.51 and 1 at 2.56 Å) [MnSe₄ tetrahedron, angles 105 to 111°]", "Ga": "4 Se (1 at 2.38, 1 at 2.41 and 2 at 2.48 Å) [GaSe₄ tetrahedron, angles 107 to 113°]", "Se1": "1 Cu at 2.43 Å, 2 Ga at 2.48 Å and 1 Mn at 2.56 Å", "Se2": "1 Ga at 2.38 Å, 2 Cu at 2.39 Å and 1 Mn at 2.51 Å", "Se3": "1 Ga at 2.41 Å, 1 Cu at 2.43 Å and 2 Mn at 2.51 Å"}, "shortest_distances_of_other_pairs_Å": {"Cu–Ga": 3.9, "Mn–Ga": 3.94, "Cu–Cu": 3.98, "Mn–Mn": 3.98, "Ga–Ga": 3.98, "Cu–Mn": 3.99}, "lowest_mixture_of_other_formulas": [{"formula": "CuGaSe2", "space_group": "I-42d", "share_of_atoms": 0.667, "formation_energy_eV_per_atom": -0.575, "structure_is_from": "the Materials Project"}, {"formula": "MnSe", "space_group": "F-43m", "share_of_atoms": 0.333, "formation_energy_eV_per_atom": -0.94, "structure_is_from": "the Materials Project"}], "energy_above_that_mixture_meV_per_atom": 22}, "structure": {"cell": {"a": 13.312, "b": 3.984, "c": 5.724, "beta": 115.42}, "sites": [["Cu", "2a", 0, 0, 0], ["Mn", "2a", 0.3331, 0, 0.3249], ["Ga", "2a", 0.6611, 0, 0.6381], ["Se", "2a", 0.1585, 0, 0.8938], ["Se", "2a", 0.5013, 0, 0.2332], ["Se", "2a", 0.8334, 0, 0.5933]], "relaxed_in": "r²SCAN", "before_relaxation": {"source": "a calculated one, made by putting other elements into a structure from the Materials Project or the Crystallography Open Database and relaxing it with the learned potential PET-OMat", "space_group": "Cm", "cell": {"a": 13.409, "b": 4.048, "c": 5.74, "beta": 115.34}, "sites": [["Cu", "2a", 0, 0, 0], ["Mn", "2a", 0.335, 0, 0.3244], ["Ga", "2a", 0.6629, 0, 0.6411], ["Se", "2a", 0.1608, 0, 0.9002], ["Se", "2a", 0.501, 0, 0.2316], ["Se", "2a", 0.8351, 0, 0.5901]]}}, "notes_on_the_results": {"notes": ["Through its 4 Se, Cu shares corners with 2 Cu (Cu–Se–Cu 113°), 5 Mn and 5 Ga. Through its 4 Se, Mn shares corners with 5 Cu, 2 Mn (Mn–Se–Mn 105°) and 5 Ga. Through its 4 Se, Ga shares corners with 5 Cu, 5 Mn and 2 Ga (Ga–Se–Ga 107°).", "The formation energy is relative to fcc Cu, antiferromagnetic δ-Mn (lower in r²SCAN than its usual form), α-Ga and trigonal Se.", "The MnSe in the mixture lies 40 meV per atom below its usual form, which is in space group Fm-3m (COD 1541251).", "Without a U, the gap in r²SCAN of a compound with moments on an open d shell can be several times too narrow."]}, "run_times": {"relaxation_and_ground_state": ["r²SCAN single point, 8 runs (spin-polarised): from 14 s (6 atoms, 144 k-points, light settings) to 45 s (12 atoms, 72 k-points, light settings) on 4 vCPUs (AMD EPYC), summing to 3.2 min.", "r²SCAN single point, 6 runs (spin-polarised): from 15 s (12 atoms, 98 k-points, light settings) to 35 s (12 atoms, 160 k-points) on 16 vCPUs (AMD EPYC), summing to 1.9 min.", "r²SCAN relaxation, 2 runs (spin-polarised, 6 steps): 14 s (6 atoms, 135 k-points) and 35 s (12 atoms, 80 k-points) on 16 vCPUs (AMD EPYC).", "r²SCAN single point with band energies, 2 runs (12 atoms, 160 k-points, spin-polarised): 44 s (bands at 14 k-points) and 80 s (bands at 245 k-points) on 16 vCPUs (AMD EPYC).", "Together these used 90 vCPU-minutes."]}}